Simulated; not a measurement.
{"material": "TiN(001) on Si₃N₄(10−10) (β-silicon nitride structure)", "family": "metal films on covalent crystals", "design": {"metal": "TiN(001)", "substrate": "Si3N4(10-10)"}, "interface": "TiN(001) on Si₃N₄(10−10) (β-silicon nitride structure)", "metal_structure": "rock salt", "model": "A clean film on a clean face, at 0 K. It is strained to a common cell with at least six of its atoms to a layer, and never to a smaller one or a multiple of that, even where the two lattices match, so it usually meets the face at many different sites. The work of adhesion is the work to part them, or twice the metal's surface energy if that is less. The contact angle follows from it by the Young–Dupré equation.", "method": "r²SCAN+rVV10 with PAW at 450 eV, in the DFT code. The learned potential PET-MAD searched for the face's reconstruction and the film's placing, and DFT relaxed the lowest that it found, with the ceramic's lower half held and the film's outer layers rigid. There is no dipole correction. Each material's crystal and surface energy, and an insulator's band edges, were calculated once beforehand, and aren't among this design's timed runs.", "check_against_measurements": {"summary": "This method failed its check. The work of adhesion was compared with published wetting, mostly read at second hand. Nearly all is of liquid drops, whose works were divided by 0.78, the median ratio of the liquids' measured tensions to the calculated surface energies. On 27 pairs, changes were 0.65 J/m² off, where 0.45 was allowed and predicting none gives 0.61, and the values were 0.7 J/m² too high on average, perhaps because the measured faces were oxidised. Changes of metal on one crystal were 0.44 off, against 0.70, and changes of crystal 0.92, against 0.36. The angle was not scored, and the height and the barrier are unchecked. Only six of the listed crystals were compared, and no film of Sb, Bi or a compound.", "properties": {}}, "warnings": ["The film is perfectly ordered, and none of its elements is let gather at a face. Its contact angle is only formal."], "caution": "Some of these results are doubtful; see the notes after them.", "work_of_adhesion_J_per_m2": 1.89, "work_to_part_J_per_m2": 1.89, "work_to_part_before_sides_relax_J_per_m2": 4.19, "work_to_part_by_PET_MAD_J_per_m2": 0.49, "given_back_as_sides_relax_J_per_m2": {"film": 1.35, "ceramic": 0.95}, "contact_angle_degrees": 86, "metal_surface_energy_J_per_m2": 1.78, "ceramic_surface_energy_mean_of_both_faces_J_per_m2": 2.86, "first_layer_above_highest_ceramic_atom_angstrom": 2.13, "first_layer_to_nearest_ceramic_atom": {"N–Si": {"least_angstrom": 1.78, "mean_angstrom": 3.07, "film_atoms": 13, "film_atoms_near_the_least": 1, "near_means_within_angstrom": 0.35}, "N–N": {"least_angstrom": 2.69, "mean_angstrom": 2.95, "film_atoms": 13, "film_atoms_near_the_least": 9, "near_means_within_angstrom": 0.35}, "Ti–Si": {"least_angstrom": 2.49, "mean_angstrom": 2.96, "film_atoms": 13, "film_atoms_near_the_least": 4, "near_means_within_angstrom": 0.35}, "Ti–N": {"least_angstrom": 1.99, "mean_angstrom": 2.75, "film_atoms": 13, "film_atoms_near_the_least": 4, "near_means_within_angstrom": 0.35}}, "in_the_top_angstrom_of_a_cell_of_the_bare_face": "3 N and 3 Si", "area_angstrom2": 110.3, "film_principal_strains": [0.0131, -0.0619], "angle_as_laid_between_film_shortest_in_plane_bond_and_face_shortest_repeat_degrees": 8.3, "k_mesh": [3, 2, 1], "electron_barrier_with_HSE06_edges_eV": 3.33, "ceramic_HSE06_gap_on_its_mesh_eV": 5.77, "barrier_range_over_the_middle_atoms_eV": 0.95, "barrier_definition": "The bulk's HSE06 conduction edge, lined up on the electrostatic potential at the slab's middle atoms, less the slab's r²SCAN+rVV10 Fermi level. The range is the span of those atoms' line-ups. That span is between single sites of a thin, relaxed slab, and isn't the mean's error. In 173 test designs the innermost atoms alone moved the mean by at most about 0.25 eV.", "bulk_HSE06_and_r2SCAN_edges_seconds_on_16_CPUs": 40, "structure_relaxed_by_PET_MAD": {"cell_angstrom": [[-7.595, -5.808, 0.0], [7.595, -8.712, 0.0], [0.0, 0.0, 31.313]], "elements": ["Si", "Si", "Si", "Si", "Si", "N", "N", "N", "N", "N", "N", "N", "N", "N", "N", "N", "N", "N", "N", "N", "Si", "Si", "Si", "Si", "Si", "Si", "Si", "Si", "Si", "Si", "N", "N", "N", "N", "N", "N", "N", "N", "N", "N", "Si", "Si", "Si", "Si", "Si", "Si", "Si", "Si", "Si", "Si", "N", "N", "N", "N", "N", "N", "N", "N", "N", "N", "N", "N", "N", "N", "N", "Si", "Si", "Si", "Si", "Si", "Si", "Si", "Si", "Si", "Si", "N", "N", "N", "N", "N", "N", "N", "N", "N", "N", "N", "N", "N", "N", "N", "Si", "Si", "Si", "Si", "Si", "Si", "Si", "Si", "Si", "Si", "N", "N", "N", "N", "N", "N", "N", "N", "N", "N", "Si", "Si", "Si", "Si", "Si", "Si", "Si", "Si", "Si", "Si", "N", "N", "N", "N", "N", "N", "N", "N", "N", "N", "N", "N", "N", "N", "N", "Si", "Si", "Si", "Si", "Si", "Ti", "Ti", "Ti", "Ti", "Ti", "Ti", "Ti", "Ti", "Ti", "Ti", "Ti", "Ti", "Ti", "N", "N", "N", "N", "N", "N", "N", "N", "N", "N", "N", "N", "N", "Ti", "Ti", "Ti", "Ti", "Ti", "Ti", "Ti", "Ti", "Ti", "Ti", "Ti", "Ti", "Ti", "N", "N", "N", "N", "N", "N", "N", "N", "N", "N", "N", "N", "N", "Ti", "Ti", "Ti", "Ti", "Ti", "Ti", "Ti", "Ti", "Ti", "Ti", "Ti", "Ti", "Ti", "N", "N", "N", "N", "N", "N", "N", "N", "N", "N", "N", "N", "N", "Ti", "Ti", "Ti", "Ti", "Ti", "Ti", "Ti", "Ti", "Ti", "Ti", "Ti", "Ti", "Ti", "N", "N", "N", "N", "N", "N", "N", "N", "N", "N", "N", "N", "N"], "positions_angstrom": [[0.698, -5.082, 6.013], [0.698, -2.178, 6.013], [0.698, -13.794, 6.013], [0.698, -10.89, 6.013], [0.698, -7.986, 6.013], [-3.353, -9.439, 5.623], [-3.353, -6.535, 5.623], [-3.353, -3.631, 5.623], [4.242, -9.439, 5.623], [4.242, -6.535, 5.623], [1.372, -3.63, 5.5], [-6.223, -6.534, 5.5], [1.372, -12.342, 5.5], [1.372, -9.438, 5.5], [1.372, -6.534, 5.5], [-0.947, -10.89, 6.26], [-0.947, -7.986, 6.26], [-0.947, -5.082, 6.26], [-0.947, -2.178, 6.26], [6.648, -7.986, 6.26], [-1.952, -9.438, 6.452], [-1.952, -6.534, 6.452], [-1.952, -3.63, 6.452], [5.643, -9.438, 6.452], [5.643, -6.534, 6.452], [2.881, -3.63, 6.474], [-4.714, -6.534, 6.474], [-4.714, -3.63, 6.474], [2.881, -9.438, 6.474], [2.881, -6.534, 6.474], [2.332, -5.082, 7.446], [-5.263, -7.986, 7.446], [-5.263, -5.082, 7.446], [2.332, -10.89, 7.446], [2.332, -7.986, 7.446], [-2.349, -9.438, 8.165], [-2.349, -6.534, 8.165], [-2.349, -3.63, 8.165], [5.246, -9.438, 8.165], [5.246, -6.534, 8.165], [-2.426, -10.89, 9.063], [-2.426, -7.986, 9.063], [-2.426, -5.082, 9.063], [-2.426, -2.178, 9.063], [5.169, -7.986, 9.063], [2.176, -5.082, 9.233], [-5.419, -7.986, 9.233], [-5.419, -5.082, 9.233], [2.176, -10.89, 9.233], [2.176, -7.986, 9.233], [1.316, -3.63, 9.655], [-6.279, -6.534, 9.655], [1.316, -12.342, 9.655], [1.316, -9.438, 9.655], [1.316, -6.534, 9.655], [-1.037, -10.89, 10.09], [-1.037, -7.986, 10.09], [-1.037, -5.082, 10.09], [-1.037, -2.178, 10.09], [6.558, -7.986, 10.09], [3.72, -5.082, 10.01], [-3.875, -7.986, 10.01], [-3.875, -5.082, 10.01], [3.72, -10.89, 10.01], [3.72, -7.986, 10.01], [-0.212, -9.438, 10.495], [-0.212, -6.534, 10.495], [-0.212, -3.63, 10.495], [-0.212, -0.726, 10.495], [-0.212, -12.342, 10.495], [3.944, -5.087, 11.714], [-3.659, -7.989, 11.715], [-3.656, -5.085, 11.714], [3.942, -10.888, 11.715], [3.939, -7.985, 11.713], [0.021, -9.445, 12.224], [0.036, -6.537, 12.23], [0.04, -3.626, 12.226], [0.023, -0.71, 12.229], [0.017, -12.344, 12.231], [-2.839, -9.441, 12.177], [-2.838, -6.539, 12.17], [-2.837, -3.629, 12.164], [4.756, -9.429, 12.192], [4.76, -6.542, 12.193], [2.43, -5.083, 12.591], [-5.168, -7.985, 12.613], [-5.167, -5.085, 12.605], [2.424, -10.897, 12.595], [2.423, -7.985, 12.587], [1.571, -3.637, 12.99], [-6.04, -6.534, 12.986], [1.552, -12.349, 12.974], [1.56, -9.438, 12.959], [1.571, -6.53, 12.987], [-1.429, -9.445, 13.153], [-1.424, -6.543, 13.14], [-1.421, -3.632, 13.13], [6.173, -9.428, 13.165], [-1.424, -12.349, 13.173], [-1.473, -10.895, 14.1], [-1.451, -7.993, 14.081], [-1.46, -5.084, 14.05], [-1.453, -2.181, 14.06], [6.17, -7.982, 14.152], [1.4, -3.656, 14.827], [-6.259, -6.535, 14.803], [1.321, -12.352, 14.789], [1.372, -9.43, 14.764], [1.412, -6.519, 14.829], [0.738, -5.09, 15.786], [0.757, -2.188, 15.745], [0.726, -13.803, 15.777], [0.726, -10.873, 15.71], [0.772, -7.989, 15.725], [-2.021, -10.879, 15.76], [-1.991, -7.978, 15.739], [-2.028, -5.076, 15.688], [-2.011, -2.203, 15.702], [5.584, -7.996, 15.807], [-3.023, -9.428, 15.922], [-3.012, -6.534, 15.868], [-3.046, -3.63, 15.832], [4.583, -9.457, 15.892], [4.582, -6.532, 16.001], [2.256, -5.078, 16.82], [-5.304, -7.962, 16.697], [-5.298, -5.074, 16.673], [2.253, -10.899, 16.649], [2.292, -8.032, 16.708], [-0.614, -10.836, 16.64], [-0.579, -7.95, 16.625], [-0.659, -5.072, 16.612], [-0.621, -2.237, 16.608], [-0.615, -13.816, 16.763], [2.894, -3.632, 16.115], [-4.679, -6.525, 16.06], [-4.72, -3.629, 16.013], [2.902, -9.462, 16.035], [2.896, -6.54, 16.161], [-9.484, -11.675, 19.507], [-7.766, -9.224, 19.468], [-5.985, -6.78, 19.543], [-11.841, -10.135, 19.542], [-7.188, -13.263, 19.477], [-5.409, -10.793, 19.444], [-3.645, -8.335, 19.558], [-4.821, -14.79, 19.522], [-3.058, -12.35, 19.552], [-8.896, -15.717, 19.463], [-10.076, -7.655, 19.534], [-0.719, -13.91, 19.266], [-6.563, -17.26, 19.516], [-9.795, -9.667, 19.366], [-8.026, -7.199, 19.423], [-6.285, -4.756, 19.398], [-4.517, -16.82, 19.416], [-7.449, -11.241, 19.416], [-5.709, -8.788, 19.423], [-11.539, -12.139, 19.368], [-5.112, -12.788, 19.414], [-3.35, -10.344, 19.329], [-9.217, -13.698, 19.406], [-2.777, -14.355, 19.305], [-1.022, -11.919, 19.417], [-6.857, -15.256, 19.39], [-11.54, -12.131, 21.577], [-9.788, -9.671, 21.571], [-8.032, -7.196, 21.567], [-6.301, -4.764, 21.566], [-9.202, -13.698, 21.572], [-7.443, -11.236, 21.566], [-5.706, -8.794, 21.572], [-6.866, -15.257, 21.571], [-5.117, -12.794, 21.568], [-3.362, -10.347, 21.564], [-4.528, -16.819, 21.571], [-2.762, -14.358, 21.561], [-1.02, -11.92, 21.565], [-9.493, -11.683, 21.537], [-7.746, -9.224, 21.523], [-5.988, -6.773, 21.559], [-11.834, -10.123, 21.559], [-7.159, -13.248, 21.532], [-5.403, -10.792, 21.538], [-3.652, -8.338, 21.561], [-4.816, -14.808, 21.553], [-3.065, -12.354, 21.556], [-8.908, -15.71, 21.522], [-10.075, -7.658, 21.546], [-0.732, -13.916, 21.495], [-6.573, -17.27, 21.544], [-9.494, -11.683, 23.701], [-7.742, -9.225, 23.701], [-5.989, -6.768, 23.701], [-11.832, -10.119, 23.701], [-7.158, -13.246, 23.701], [-5.405, -10.789, 23.701], [-3.652, -8.332, 23.701], [-4.821, -14.81, 23.701], [-3.068, -12.353, 23.701], [-8.91, -15.704, 23.701], [-10.079, -7.662, 23.701], [-0.731, -13.916, 23.701], [-6.573, -17.267, 23.701], [-9.787, -9.672, 23.701], [-8.034, -7.215, 23.701], [-6.281, -4.758, 23.701], [-4.528, -16.82, 23.701], [-7.45, -11.236, 23.701], [-5.697, -8.779, 23.701], [-11.539, -12.129, 23.701], [-5.113, -12.8, 23.701], [-3.36, -10.342, 23.701], [-9.202, -13.693, 23.701], [-2.776, -14.363, 23.701], [-1.023, -11.906, 23.701], [-6.866, -15.257, 23.701], [-11.539, -12.129, 25.813], [-9.787, -9.672, 25.813], [-8.034, -7.215, 25.813], [-6.281, -4.758, 25.813], [-9.202, -13.693, 25.813], [-7.45, -11.236, 25.813], [-5.697, -8.779, 25.813], [-6.865, -15.257, 25.813], [-5.113, -12.8, 25.813], [-3.36, -10.342, 25.813], [-4.528, -16.82, 25.813], [-2.776, -14.363, 25.813], [-1.023, -11.906, 25.813], [-9.494, -11.683, 25.813], [-7.742, -9.225, 25.813], [-5.989, -6.768, 25.813], [-11.832, -10.119, 25.813], [-7.158, -13.246, 25.813], [-5.405, -10.789, 25.813], [-3.652, -8.332, 25.813], [-4.821, -14.81, 25.813], [-3.068, -12.353, 25.813], [-8.91, -15.704, 25.813], [-10.079, -7.662, 25.813], [-0.731, -13.916, 25.813], [-6.573, -17.267, 25.813]]}, "structure_relaxed_by_DFT": {"cell_angstrom": [[-7.595, -5.808, 0.0], [7.595, -8.712, 0.0], [0.0, 0.0, 31.313]], "elements": ["Si", "Si", "Si", "Si", "Si", "N", "N", "N", "N", "N", "N", "N", "N", "N", "N", "N", "N", "N", "N", "N", "Si", "Si", "Si", "Si", "Si", "Si", "Si", "Si", "Si", "Si", "N", "N", "N", "N", "N", "N", "N", "N", "N", "N", "Si", "Si", "Si", "Si", "Si", "Si", "Si", "Si", "Si", "Si", "N", "N", "N", "N", "N", "N", "N", "N", "N", "N", "N", "N", "N", "N", "N", "Si", "Si", "Si", "Si", "Si", "Si", "Si", "Si", "Si", "Si", "N", "N", "N", "N", "N", "N", "N", "N", "N", "N", "N", "N", "N", "N", "N", "Si", "Si", "Si", "Si", "Si", "Si", "Si", "Si", "Si", "Si", "N", "N", "N", "N", "N", "N", "N", "N", "N", "N", "Si", "Si", "Si", "Si", "Si", "Si", "Si", "Si", "Si", "Si", "N", "N", "N", "N", "N", "N", "N", "N", "N", "N", "N", "N", "N", "N", "N", "Si", "Si", "Si", "Si", "Si", "Ti", "Ti", "Ti", "Ti", "Ti", "Ti", "Ti", "Ti", "Ti", "Ti", "Ti", "Ti", "Ti", "N", "N", "N", "N", "N", "N", "N", "N", "N", "N", "N", "N", "N", "Ti", "Ti", "Ti", "Ti", "Ti", "Ti", "Ti", "Ti", "Ti", "Ti", "Ti", "Ti", "Ti", "N", "N", "N", "N", "N", "N", "N", "N", "N", "N", "N", "N", "N", "Ti", "Ti", "Ti", "Ti", "Ti", "Ti", "Ti", "Ti", "Ti", "Ti", "Ti", "Ti", "Ti", "N", "N", "N", "N", "N", "N", "N", "N", "N", "N", "N", "N", "N", "Ti", "Ti", "Ti", "Ti", "Ti", "Ti", "Ti", "Ti", "Ti", "Ti", "Ti", "Ti", "Ti", "N", "N", "N", "N", "N", "N", "N", "N", "N", "N", "N", "N", "N"], "positions_angstrom": [[0.698, -5.082, 6.013], [0.698, -2.178, 6.013], [0.698, -13.794, 6.013], [0.698, -10.89, 6.013], [0.698, -7.986, 6.013], [-3.353, -9.439, 5.623], [-3.353, -6.535, 5.623], [-3.353, -3.631, 5.623], [4.242, -9.439, 5.623], [4.242, -6.535, 5.623], [1.372, -3.63, 5.5], [-6.223, -6.534, 5.5], [1.372, -12.342, 5.5], [1.372, -9.438, 5.5], [1.372, -6.534, 5.5], [-0.947, -10.89, 6.26], [-0.947, -7.986, 6.26], [-0.947, -5.082, 6.26], [-0.947, -2.178, 6.26], [6.648, -7.986, 6.26], [-1.952, -9.438, 6.452], [-1.952, -6.534, 6.452], [-1.952, -3.63, 6.452], [5.643, -9.438, 6.452], [5.643, -6.534, 6.452], [2.881, -3.63, 6.474], [-4.714, -6.534, 6.474], [-4.714, -3.63, 6.474], [2.881, -9.438, 6.474], [2.881, -6.534, 6.474], [2.332, -5.082, 7.446], [-5.263, -7.986, 7.446], [-5.263, -5.082, 7.446], [2.332, -10.89, 7.446], [2.332, -7.986, 7.446], [-2.349, -9.438, 8.165], [-2.349, -6.534, 8.165], [-2.349, -3.63, 8.165], [5.246, -9.438, 8.165], [5.246, -6.534, 8.165], [-2.426, -10.89, 9.063], [-2.426, -7.986, 9.063], [-2.426, -5.082, 9.063], [-2.426, -2.178, 9.063], [5.169, -7.986, 9.063], [2.176, -5.082, 9.233], [-5.419, -7.986, 9.233], [-5.419, -5.082, 9.233], [2.176, -10.89, 9.233], [2.176, -7.986, 9.233], [1.316, -3.63, 9.655], [-6.279, -6.534, 9.655], [1.316, -12.342, 9.655], [1.316, -9.438, 9.655], [1.316, -6.534, 9.655], [-1.037, -10.89, 10.09], [-1.037, -7.986, 10.09], [-1.037, -5.082, 10.09], [-1.037, -2.178, 10.09], [6.558, -7.986, 10.09], [3.72, -5.082, 10.01], [-3.875, -7.986, 10.01], [-3.875, -5.082, 10.01], [3.72, -10.89, 10.01], [3.72, -7.986, 10.01], [-0.212, -9.438, 10.495], [-0.212, -6.534, 10.495], [-0.212, -3.63, 10.495], [-0.212, -0.726, 10.495], [-0.212, -12.342, 10.495], [3.967, -5.072, 11.732], [-3.635, -7.981, 11.734], [-3.634, -5.085, 11.734], [3.955, -10.888, 11.734], [3.96, -7.976, 11.735], [-0.009, -9.42, 12.21], [-0.004, -6.537, 12.219], [0.0, -3.634, 12.207], [-0.002, -0.721, 12.19], [-0.002, -12.336, 12.198], [-2.807, -9.427, 12.234], [-2.806, -6.537, 12.216], [-2.814, -3.629, 12.206], [4.78, -9.434, 12.2], [4.789, -6.522, 12.216], [2.393, -5.08, 12.421], [-5.207, -7.974, 12.435], [-5.201, -5.083, 12.45], [2.39, -10.885, 12.467], [2.396, -7.973, 12.461], [1.576, -3.629, 12.897], [-6.043, -6.531, 12.906], [1.556, -12.348, 12.907], [1.557, -9.422, 12.908], [1.566, -6.515, 12.924], [-1.391, -9.415, 13.267], [-1.401, -6.536, 13.252], [-1.402, -3.634, 13.228], [6.198, -9.439, 13.208], [-1.391, -12.325, 13.234], [-1.384, -10.874, 14.198], [-1.423, -7.965, 14.256], [-1.453, -5.086, 14.185], [-1.428, -2.171, 14.156], [6.163, -7.99, 14.154], [1.444, -3.638, 14.598], [-6.338, -6.535, 14.599], [1.284, -12.364, 14.604], [1.317, -9.409, 14.616], [1.388, -6.49, 14.645], [1.361, -5.037, 15.616], [1.362, -2.182, 15.535], [1.277, -13.815, 15.581], [1.346, -10.894, 15.513], [1.383, -7.957, 15.578], [-1.448, -10.899, 15.947], [-1.461, -7.958, 16.024], [-1.488, -5.05, 15.925], [-1.476, -2.171, 15.89], [6.046, -7.992, 15.875], [-2.262, -9.454, 16.454], [-2.29, -6.488, 16.552], [-2.34, -3.6, 16.342], [5.251, -9.454, 16.377], [5.24, -6.516, 16.268], [2.793, -5.039, 16.669], [-4.703, -7.939, 16.323], [-4.748, -5.122, 16.305], [2.854, -10.917, 16.326], [2.899, -7.976, 16.384], [0.114, -10.953, 16.692], [0.113, -7.899, 16.735], [0.029, -4.921, 16.634], [0.062, -2.261, 16.628], [-0.042, -13.832, 16.715], [3.669, -3.536, 17.01], [-3.983, -6.516, 16.978], [-3.981, -3.663, 16.878], [3.61, -9.472, 16.932], [3.668, -6.537, 16.994], [-9.459, -11.752, 19.269], [-7.75, -9.347, 18.268], [-6.121, -6.943, 19.308], [-11.967, -10.153, 19.265], [-7.235, -13.417, 18.692], [-5.522, -10.919, 19.258], [-3.69, -8.463, 19.332], [-4.886, -14.956, 19.334], [-3.012, -12.428, 19.312], [-8.921, -15.787, 19.335], [-10.038, -7.719, 19.295], [-0.624, -13.968, 18.696], [-6.739, -17.265, 18.51], [-9.732, -9.745, 19.225], [-8.078, -7.285, 19.228], [-6.344, -4.813, 19.218], [-4.657, -16.934, 19.351], [-7.501, -11.379, 19.241], [-5.841, -8.92, 19.176], [-11.627, -12.261, 18.752], [-5.253, -12.952, 19.276], [-3.375, -10.451, 19.313], [-9.226, -13.791, 19.244], [-2.719, -14.4, 19.286], [-1.0, -12.004, 19.186], [-6.9, -15.358, 19.244], [-11.59, -12.228, 21.462], [-9.78, -9.758, 21.299], [-8.059, -7.312, 21.33], [-6.357, -4.846, 21.363], [-9.204, -13.766, 21.381], [-7.505, -11.336, 21.317], [-5.802, -8.906, 21.336], [-6.913, -15.363, 21.37], [-5.201, -12.907, 21.346], [-3.4, -10.437, 21.375], [-4.617, -16.951, 21.376], [-2.771, -14.442, 21.352], [-1.008, -12.019, 21.413], [-9.552, -11.776, 21.345], [-7.791, -9.327, 21.447], [-6.021, -6.864, 21.348], [-11.859, -10.222, 21.356], [-7.202, -13.35, 21.414], [-5.449, -10.895, 21.344], [-3.708, -8.433, 21.388], [-4.838, -14.91, 21.388], [-3.121, -12.454, 21.394], [-8.954, -15.808, 21.369], [-10.125, -7.76, 21.34], [-0.77, -14.022, 21.41], [-6.614, -17.361, 21.432], [-9.538, -11.783, 23.528], [-7.785, -9.326, 23.528], [-6.032, -6.869, 23.528], [-11.875, -10.22, 23.528], [-7.201, -13.347, 23.528], [-5.448, -10.89, 23.528], [-3.695, -8.432, 23.528], [-4.864, -14.911, 23.528], [-3.111, -12.453, 23.528], [-8.954, -15.804, 23.528], [-10.122, -7.762, 23.528], [-0.774, -14.017, 23.528], [-6.616, -17.368, 23.528], [-9.83, -9.773, 23.528], [-8.077, -7.316, 23.528], [-6.324, -4.858, 23.528], [-4.572, -16.921, 23.528], [-7.493, -11.336, 23.528], [-5.74, -8.879, 23.528], [-11.582, -12.23, 23.528], [-5.156, -12.9, 23.528], [-3.403, -10.443, 23.528], [-9.246, -13.794, 23.528], [-2.819, -14.464, 23.528], [-1.066, -12.007, 23.528], [-6.909, -15.358, 23.528], [-11.582, -12.23, 25.64], [-9.83, -9.773, 25.64], [-8.077, -7.316, 25.64], [-6.324, -4.858, 25.64], [-9.246, -13.794, 25.64], [-7.493, -11.336, 25.64], [-5.74, -8.879, 25.64], [-6.909, -15.358, 25.64], [-5.156, -12.9, 25.64], [-3.403, -10.443, 25.64], [-4.572, -16.921, 25.64], [-2.819, -14.464, 25.64], [-1.066, -12.007, 25.64], [-9.538, -11.783, 25.64], [-7.785, -9.326, 25.64], [-6.032, -6.869, 25.64], [-11.875, -10.22, 25.64], [-7.201, -13.347, 25.64], [-5.448, -10.89, 25.64], [-3.695, -8.432, 25.64], [-4.864, -14.911, 25.64], [-3.111, -12.453, 25.64], [-8.954, -15.804, 25.64], [-10.122, -7.762, 25.64], [-0.774, -14.017, 25.64], [-6.616, -17.368, 25.64]]}, "notes_on_the_results": {"warnings": ["The first layer has been pulled out of shape. For 2 of its 13 Ti, the nearest atom of the film's other layers is 2.93 to 3.18 Å away, against 2.11 Å as it was laid. Parting the film just behind that layer wasn't calculated.", "The ceramic's top, from which the height is taken, is at its highest Si, and 0.30 Å above the bare face's. Of the atoms in its outer 1 Å, 8 of 15 Si have risen by 0.13 to 0.90 Å, 7 of 15 N have risen by 0.10 to 0.55 Å, 5 of 15 Si have sunk by 0.11 to 0.20 Å and 4 of 15 N have sunk by 0.31 to 0.40 Å. The rest have kept their heights within 0.1 Å."]}, "run_times": ["search of a film's placings with PET-MAD (244 atoms): 126 s on 16 vCPUs (Intel Xeon).", "r²SCAN+rVV10 relaxation of a slab, 8 runs (104 to 244 atoms): 66 to 5,101 s each on 16 vCPUs (AMD EPYC, Intel Xeon).", "r²SCAN+rVV10 levels of a slab (244 atoms): 154 s on 16 vCPUs (AMD EPYC)."]}